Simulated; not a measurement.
{"material": "amorphous Hf₀.₉Si₀.₁O₂ on InAs", "family": "amorphous insulators on silicon, germanium and other cubic channels", "design": {"channel": "InAs", "host": "Hf", "guest": "Si", "share": 0.1, "nitrogen": 0}, "what": "one periodic stack of amorphous Hf₀.₉Si₀.₁O₂ and InAs(001), with two interfaces", "formula": "Hf45In48As40O112Si5", "method": "A stack is periodic, with two abrupt interfaces on InAs(001), and has no native oxide, interlayer, hydrogen or fixed charge. Both of the channel's faces end in In. The insulator has just enough extra anions to take the electrons of the faces' cut bonds. The insulator was melted and quenched between the faces by the learned potential PET-MAD, with every mass set to 25 u, under restraints that keep the channel whole, its back bonds free of anions, the anions apart and the film unpolarised. Then r²SCAN relaxed it for up to about eight steps at one k-point, with the channel's inner planes held, and lined up the two sides by the potentials at their atoms. The insulator's edges are medians over 6 cells of the glass alone, which PET-MAD quenched and r²SCAN relaxed. They are from PBE0 with 1/ε∞ of exact exchange, in one snapshot of PET-MAD's zero-point and 300 K vibrations. The channel's edges are HSE06's at r²SCAN's lattice, with the valence edge raised as spin–orbit coupling raises r²SCAN's. The code is our DFT code, but for the channel's lattice and spin–orbit shift and the glass's ε∞, which are VASP's.", "check_against_measurements": {"summary": "This method failed its check, against internal photoemission from one group on 12 channels and photoemission from seven groups on silicon. Between channels, a change in the insulator's conduction edge over the channel's valence edge was 0.68 eV off (root mean square), where 0.5 was allowed and predicting no change gives 0.70. A change of insulator was 0.69 eV off for electrons, against 0.64, and 0.87 for holes, against 0.92. Without silica, both were about twice as far off as predicting no change. Against internal photoemission, the conduction edges of insulators other than silica lay 0.5 eV too low on silicon, on average, and 0.5 eV too high on germanium. Barriers for holes were 0.7 eV too high on average, and Al₂O₃'s and HfO₂'s on silicon 0.9 to 2.3 eV too high. Nine of the alloy channels weren't compared, SiGe among them. The channel's gap, which the barrier for electrons subtracts, is unchecked, as are the density, the permittivity and the bonds.", "properties": {}}, "caveats": ["The potential feels no long-range field, and it sets where the ions near the interface end up, and so the interface's dipole. Melting eight pairs again in r²SCAN moved their mean barriers by up to 0.7 eV, and the standard errors leave that out.", "A stack has a gap if r²SCAN gives it over 0.3 eV at its one k-point. The others are averaged in, and the mean is unsound if they are the majority.", "By our own rule, a cell is partly crystallised if its cations' strongest Bragg peak is over half a perfect crystal's. Glassy ones have 0.15 to 0.4 of it, and some lie between.", "The hybrid's gaps of these glasses can miss those of real films by about 2 eV either way. Silica's is 9.9 eV against a measured 8.9 (Afanas'ev and Stesmans, 2000)."], "this_stack": {"electron_barrier_ev": 3.79, "hole_barrier_ev": 2.453, "r2scan_gap_at_one_k_point_ev": 1.233}, "mean_of_all_stacks": {"electron_barrier_ev": 3.641, "hole_barrier_ev": 2.602, "percent_with_a_gap": 100.0}, "partly_crystallised": false, "strongest_bragg_peak_of_the_cations": 0.198, "mean_atom_of_the_channel_faces": {"bonds_to_insulator_anions": 2.125, "bonds_to_insulator_cations": 0.125, "bonds_along_the_face": 0.0, "share_with_under_four_bonds": 0.062}, "largest_force_left_ev_angstrom": 0.178, "quench_ps": 13.8, "structure_from_learned_potential": {"lattice_angstrom": [[12.219, 0.0, 0.0], [0.0, 12.219, 0.0], [0.0, 0.0, 32.221]], "sites_fractional": [["In", 0.9847, 0.9938, 0.4786], ["In", 0.2637, 0.291, 0.4738], ["In", 0.9872, 0.5198, 0.4783], ["In", 0.2398, 0.7398, 0.4785], ["In", 0.4646, 0.961, 0.4716], ["In", 0.7745, 0.2974, 0.4737], ["In", 0.4867, 0.4855, 0.4627], ["In", 0.782, 0.7764, 0.4689], ["As", 0.1198, 0.3951, 0.4281], ["As", 0.3766, 0.1315, 0.4324], ["As", 0.1297, 0.8845, 0.4323], ["As", 0.3717, 0.6347, 0.4256], ["As", 0.6284, 0.3742, 0.4208], ["As", 0.8797, 0.1396, 0.4317], ["As", 0.6276, 0.8817, 0.4278], ["As", 0.8833, 0.6366, 0.4223], ["In", 0.0075, 0.2564, 0.3807], ["In", 0.2524, 0.0061, 0.3812], ["In", 0.0122, 0.7604, 0.3788], ["In", 0.2496, 0.5043, 0.3785], ["In", 0.5, 0.2446, 0.3784], ["In", 0.7555, 0.0124, 0.3807], ["In", 0.5045, 0.7532, 0.3786], ["In", 0.7552, 0.5075, 0.3779], ["As", 0.125, 0.125, 0.3318], ["As", 0.375, 0.375, 0.3318], ["As", 0.125, 0.625, 0.3318], ["As", 0.375, 0.875, 0.3318], ["As", 0.625, 0.125, 0.3318], ["As", 0.875, 0.375, 0.3318], ["As", 0.625, 0.625, 0.3318], ["As", 0.875, 0.875, 0.3318], ["In", 0.0, 0.0, 0.2844], ["In", 0.25, 0.25, 0.2844], ["In", 0.0, 0.5, 0.2844], ["In", 0.25, 0.75, 0.2844], ["In", 0.5, 0.0, 0.2844], ["In", 0.75, 0.25, 0.2844], ["In", 0.5, 0.5, 0.2844], ["In", 0.75, 0.75, 0.2844], ["As", 0.125, 0.375, 0.237], ["As", 0.375, 0.125, 0.237], ["As", 0.125, 0.875, 0.237], ["As", 0.375, 0.625, 0.237], ["As", 0.625, 0.375, 0.237], ["As", 0.875, 0.125, 0.237], ["As", 0.625, 0.875, 0.237], ["As", 0.875, 0.625, 0.237], ["In", 0.0, 0.25, 0.1896], ["In", 0.25, 0.0, 0.1896], ["In", 0.0, 0.75, 0.1896], ["In", 0.25, 0.5, 0.1896], ["In", 0.5, 0.25, 0.1896], ["In", 0.75, 0.0, 0.1896], ["In", 0.5, 0.75, 0.1896], ["In", 0.75, 0.5, 0.1896], ["As", 0.125, 0.125, 0.1422], ["As", 0.375, 0.375, 0.1422], ["As", 0.125, 0.625, 0.1422], ["As", 0.375, 0.875, 0.1422], ["As", 0.625, 0.125, 0.1422], ["As", 0.875, 0.375, 0.1422], ["As", 0.625, 0.625, 0.1422], ["As", 0.875, 0.875, 0.1422], ["In", 0.9904, 0.0105, 0.0968], ["In", 0.259, 0.2427, 0.0936], ["In", 0.0019, 0.4969, 0.0962], ["In", 0.2543, 0.7508, 0.0944], ["In", 0.5021, 0.9937, 0.0933], ["In", 0.7497, 0.2535, 0.0944], ["In", 0.4985, 0.5013, 0.0945], ["In", 0.7546, 0.744, 0.093], ["As", 0.1303, 0.3745, 0.0495], ["As", 0.3892, 0.1236, 0.042], ["As", 0.1229, 0.8874, 0.0524], ["As", 0.3621, 0.6104, 0.0469], ["As", 0.6293, 0.3858, 0.0447], ["As", 0.8862, 0.1441, 0.0492], ["As", 0.6192, 0.857, 0.0416], ["As", 0.8856, 0.6203, 0.0455], ["In", 0.9985, 0.3196, 0.9901], ["In", 0.2387, 0.0059, 0.0016], ["In", 0.0255, 0.7464, 0.0042], ["In", 0.1975, 0.5183, 0.993], ["In", 0.542, 0.2342, 0.9971], ["In", 0.7498, 0.0094, 0.0143], ["In", 0.5011, 0.7021, 0.9965], ["In", 0.776, 0.483, 0.994], ["O", 0.646, 0.2163, 0.6145], ["O", 0.3916, 0.6794, 0.9374], ["O", 0.0397, 0.7021, 0.6772], ["O", 0.0427, 0.7737, 0.797], ["O", 0.3739, 0.3989, 0.5037], ["O", 0.4659, 0.0867, 0.9072], ["O", 0.5814, 0.7482, 0.753], ["O", 0.0421, 0.4803, 0.5379], ["O", 0.2779, 0.6969, 0.8585], ["O", 0.694, 0.3042, 0.5302], ["O", 0.0385, 0.5509, 0.6121], ["Hf", 0.107, 0.6788, 0.8464], ["Hf", 0.4791, 0.4134, 0.8203], ["O", 0.7253, 0.7206, 0.8363], ["O", 0.3973, 0.8603, 0.5142], ["Hf", 0.8725, 0.7452, 0.8092], ["Hf", 0.4693, 0.067, 0.7121], ["Hf", 0.7097, 0.1146, 0.6613], ["Hf", 0.1004, 0.9445, 0.8405], ["Hf", 0.6683, 0.3201, 0.7342], ["Si", 0.3267, 0.8106, 0.8374], ["O", 0.2515, 0.2477, 0.6691], ["Hf", 0.1136, 0.7481, 0.7346], ["Hf", 0.8874, 0.9022, 0.9171], ["O", 0.1029, 0.6465, 0.4979], ["Si", 0.7008, 0.7114, 0.5608], ["O", 0.2986, 0.7454, 0.6194], ["Hf", 0.7232, 0.6504, 0.899], ["O", 0.7866, 0.9967, 0.7035], ["Hf", 0.9708, 0.5422, 0.9114], ["Hf", 0.0101, 0.2335, 0.784], ["O", 0.8802, 0.5993, 0.782], ["O", 0.9455, 0.664, 0.8636], ["O", 0.212, 0.0524, 0.8674], ["O", 0.8566, 0.0095, 0.964], ["O", 0.9874, 0.2042, 0.9414], ["O", 0.5033, 0.2868, 0.938], ["Hf", 0.2441, 0.2702, 0.7338], ["O", 0.6017, 0.0903, 0.8362], ["O", 0.6214, 0.3288, 0.8369], ["Hf", 0.9815, 0.4029, 0.5887], ["O", 0.1278, 0.5335, 0.8195], ["O", 0.7926, 0.0567, 0.8942], ["O", 0.4575, 0.8772, 0.6148], ["O", 0.0072, 0.0408, 0.7992], ["O", 0.8535, 0.1709, 0.6315], ["O", 0.3065, 0.421, 0.732], ["Si", 0.8871, 0.4767, 0.7634], ["O", 0.7185, 0.6012, 0.5862], ["O", 0.2564, 0.7794, 0.7039], ["O", 0.1216, 0.575, 0.7329], ["O", 0.5796, 0.7706, 0.5668], ["O", 0.1558, 0.1884, 0.5012], ["Hf", 0.2359, 0.7472, 0.9249], ["O", 0.1269, 0.8267, 0.883], ["O", 0.8333, 0.3298, 0.9739], ["O", 0.407, 0.4401, 0.6567], ["O", 0.775, 0.2504, 0.6959], ["O", 0.9178, 0.4806, 0.7149], ["Hf", 0.3391, 0.8757, 0.6602], ["O", 0.4467, 0.609, 0.5919], ["O", 0.7901, 0.0917, 0.5422], ["O", 0.3973, 0.3178, 0.5954], ["O", 0.2473, 0.7003, 0.7745], ["O", 0.6731, 0.7889, 0.6692], ["O", 0.9449, 0.92, 0.6166], ["O", 0.1327, 0.3134, 0.5883], ["O", 0.814, 0.8337, 0.7579], ["O", 0.7306, 0.2596, 0.8971], ["Hf", 0.6291, 0.8752, 0.6215], ["O", 0.3121, 0.4399, 0.8239], ["Hf", 0.0893, 0.1676, 0.5537], ["Hf", 0.1119, 0.1627, 0.9029], ["O", 0.4156, 0.5799, 0.7664], ["Si", 0.4865, 0.6137, 0.912], ["Hf", 0.2476, 0.5343, 0.7752], ["O", 0.5971, 0.4163, 0.6878], ["O", 0.0082, 0.0333, 0.8864], ["O", 0.0075, 0.0265, 0.5417], ["O", 0.8171, 0.3998, 0.5878], ["O", 0.8629, 0.2211, 0.8238], ["O", 0.4327, 0.8873, 0.7136], ["Hf", 0.9476, 0.2307, 0.6815], ["O", 0.4248, 0.6398, 0.6908], ["O", 0.513, 0.374, 0.7607], ["O", 0.9841, 0.8115, 0.9495], ["O", 0.1795, 0.6871, 0.9799], ["O", 0.1238, 0.6162, 0.9054], ["Hf", 0.253, 0.363, 0.6237], ["O", 0.6503, 0.1887, 0.7668], ["O", 0.7831, 0.5034, 0.872], ["O", 0.581, 0.422, 0.5901], ["Hf", 0.3361, 0.5953, 0.6395], ["O", 0.557, 0.5143, 0.5202], ["O", 0.3669, 0.8693, 0.8797], ["Hf", 0.4589, 0.4812, 0.7157], ["Hf", 0.3293, 0.0091, 0.9083], ["O", 0.0662, 0.2259, 0.8471], ["O", 0.9071, 0.8884, 0.848], ["O", 0.431, 0.7845, 0.8073], ["Hf", 0.5372, 0.3261, 0.636], ["O", 0.3178, 0.4388, 0.9626], ["Hf", 0.5661, 0.2003, 0.8808], ["Hf", 0.6703, 0.8715, 0.7212], ["O", 0.5807, 0.5385, 0.8169], ["O", 0.2222, 0.1031, 0.9471], ["O", 0.828, 0.4526, 0.4974], ["O", 0.7265, 0.6735, 0.514], ["O", 0.0497, 0.1182, 0.6617], ["Hf", 0.5769, 0.6922, 0.8125], ["O", 0.2721, 0.5024, 0.5843], ["O", 0.5555, 0.1967, 0.6872], ["O", 0.0071, 0.4164, 0.8785], ["Hf", 0.1459, 0.3763, 0.8463], ["O", 0.8246, 0.5815, 0.9438], ["Hf", 0.8562, 0.9578, 0.5661], ["Hf", 0.9097, 0.9794, 0.7441], ["Hf", 0.3947, 0.7431, 0.7431], ["Hf", 0.3723, 0.3633, 0.9152], ["O", 0.5802, 0.9943, 0.7581], ["Hf", 0.0443, 0.5282, 0.6767], ["O", 0.8672, 0.8872, 0.5054], ["O", 0.2062, 0.4986, 0.6602], ["O", 0.9994, 0.3706, 0.6523], ["O", 0.7735, 0.0217, 0.7935], ["O", 0.4512, 0.4979, 0.8913], ["O", 0.4356, 0.2853, 0.8604], ["O", 0.2108, 0.1089, 0.5885], ["O", 0.5892, 0.6094, 0.9468], ["Hf", 0.4369, 0.4601, 0.56], ["O", 0.7259, 0.0019, 0.6121], ["O", 0.553, 0.6864, 0.8782], ["Hf", 0.7122, 0.4743, 0.5458], ["O", 0.1756, 0.2973, 0.7906], ["O", 0.0329, 0.8915, 0.7222], ["O", 0.5932, 0.9861, 0.6739], ["O", 0.9655, 0.392, 0.7898], ["O", 0.288, 0.6826, 0.537], ["Si", 0.6493, 0.074, 0.7902], ["Hf", 0.7759, 0.3584, 0.8453], ["O", 0.2842, 0.8929, 0.9537], ["Hf", 0.2001, 0.0943, 0.6466], ["O", 0.7659, 0.8161, 0.5802], ["O", 0.2393, 0.8872, 0.8133], ["O", 0.219, 0.3062, 0.8968], ["O", 0.6766, 0.1397, 0.9769], ["O", 0.3529, 0.1519, 0.7416], ["Hf", 0.1383, 0.6101, 0.5588], ["Hf", 0.8125, 0.1724, 0.9421], ["O", 0.08, 0.2683, 0.7248], ["O", 0.7675, 0.4109, 0.7725], ["O", 0.7655, 0.7966, 0.9165], ["O", 0.9259, 0.1459, 0.7388], ["Hf", 0.8711, 0.0629, 0.8419], ["O", 0.0875, 0.7513, 0.5812], ["O", 0.0361, 0.4814, 0.9658], ["Hf", 0.058, 0.8237, 0.6329], ["Hf", 0.7845, 0.2256, 0.5752], ["Hf", 0.4116, 0.7648, 0.5676], ["O", 0.1845, 0.9255, 0.6453], ["O", 0.3554, 0.0413, 0.6663], ["O", 0.947, 0.2551, 0.557]]}, "structure_after_r2scan": {"lattice_angstrom": [[12.219, 0.0, 0.0], [0.0, 12.219, 0.0], [0.0, 0.0, 32.221]], "sites_fractional": [["In", 0.979, 0.981, 0.4796], ["In", 0.2543, 0.2757, 0.4731], ["In", 0.9736, 0.5067, 0.48], ["In", 0.2238, 0.7236, 0.4799], ["In", 0.4615, 0.9501, 0.4755], ["In", 0.7658, 0.2796, 0.4725], ["In", 0.4795, 0.4761, 0.4633], ["In", 0.7712, 0.7755, 0.4649], ["As", 0.115, 0.3894, 0.4287], ["As", 0.374, 0.1215, 0.4333], ["As", 0.1258, 0.8759, 0.4329], ["As", 0.3671, 0.63, 0.4273], ["As", 0.6229, 0.3678, 0.4207], ["As", 0.8802, 0.1306, 0.4315], ["As", 0.6203, 0.8862, 0.4253], ["As", 0.8768, 0.6286, 0.4233], ["In", 0.005, 0.2529, 0.3809], ["In", 0.2487, 0.0007, 0.3819], ["In", 0.0066, 0.7539, 0.3799], ["In", 0.2463, 0.5006, 0.3794], ["In", 0.4942, 0.2388, 0.3789], ["In", 0.7542, 0.0113, 0.3801], ["In", 0.5004, 0.7496, 0.3795], ["In", 0.7496, 0.5022, 0.3784], ["As", 0.125, 0.125, 0.3318], ["As", 0.375, 0.375, 0.3318], ["As", 0.125, 0.625, 0.3318], ["As", 0.375, 0.875, 0.3318], ["As", 0.625, 0.125, 0.3318], ["As", 0.875, 0.375, 0.3318], ["As", 0.625, 0.625, 0.3318], ["As", 0.875, 0.875, 0.3318], ["In", 0.0, 0.0, 0.2844], ["In", 0.25, 0.25, 0.2844], ["In", 0.0, 0.5, 0.2844], ["In", 0.25, 0.75, 0.2844], ["In", 0.5, 0.0, 0.2844], ["In", 0.75, 0.25, 0.2844], ["In", 0.5, 0.5, 0.2844], ["In", 0.75, 0.75, 0.2844], ["As", 0.125, 0.375, 0.237], ["As", 0.375, 0.125, 0.237], ["As", 0.125, 0.875, 0.237], ["As", 0.375, 0.625, 0.237], ["As", 0.625, 0.375, 0.237], ["As", 0.875, 0.125, 0.237], ["As", 0.625, 0.875, 0.237], ["As", 0.875, 0.625, 0.237], ["In", 0.0, 0.25, 0.1896], ["In", 0.25, 0.0, 0.1896], ["In", 0.0, 0.75, 0.1896], ["In", 0.25, 0.5, 0.1896], ["In", 0.5, 0.25, 0.1896], ["In", 0.75, 0.0, 0.1896], ["In", 0.5, 0.75, 0.1896], ["In", 0.75, 0.5, 0.1896], ["As", 0.125, 0.125, 0.1422], ["As", 0.375, 0.375, 0.1422], ["As", 0.125, 0.625, 0.1422], ["As", 0.375, 0.875, 0.1422], ["As", 0.625, 0.125, 0.1422], ["As", 0.875, 0.375, 0.1422], ["As", 0.625, 0.625, 0.1422], ["As", 0.875, 0.875, 0.1422], ["In", 0.9922, 0.0094, 0.0964], ["In", 0.2602, 0.2412, 0.0927], ["In", 0.0, 0.4984, 0.0957], ["In", 0.2569, 0.7473, 0.0944], ["In", 0.502, 0.9938, 0.0923], ["In", 0.7514, 0.2511, 0.0936], ["In", 0.4998, 0.4996, 0.0939], ["In", 0.7509, 0.7457, 0.0931], ["As", 0.1239, 0.369, 0.0499], ["As", 0.3869, 0.1193, 0.0398], ["As", 0.124, 0.8836, 0.0526], ["As", 0.3561, 0.6012, 0.0475], ["As", 0.6278, 0.3786, 0.044], ["As", 0.8874, 0.1404, 0.0476], ["As", 0.6149, 0.8538, 0.0406], ["As", 0.876, 0.6165, 0.0449], ["In", 0.9968, 0.3123, 0.9885], ["In", 0.237, 0.9965, 0.9991], ["In", 0.0194, 0.7406, 0.007], ["In", 0.1922, 0.5041, 0.9914], ["In", 0.5441, 0.2249, 0.9949], ["In", 0.7533, 0.9998, 0.0132], ["In", 0.4886, 0.7001, 0.9969], ["In", 0.7721, 0.473, 0.9926], ["O", 0.6366, 0.1944, 0.6136], ["O", 0.3892, 0.6786, 0.9413], ["O", 0.0281, 0.6754, 0.678], ["O", 0.037, 0.762, 0.7938], ["O", 0.365, 0.3851, 0.5027], ["O", 0.4699, 0.0911, 0.913], ["O", 0.5743, 0.7302, 0.7542], ["O", 0.0293, 0.4623, 0.5387], ["O", 0.2776, 0.7141, 0.8671], ["O", 0.6855, 0.2745, 0.5287], ["O", 0.0281, 0.5255, 0.6126], ["Hf", 0.1216, 0.6735, 0.8405], ["Hf", 0.4807, 0.4061, 0.8198], ["O", 0.7281, 0.7087, 0.8403], ["O", 0.3975, 0.8497, 0.5184], ["Hf", 0.873, 0.7296, 0.8109], ["Hf", 0.4594, 0.0444, 0.7144], ["Hf", 0.6962, 0.0914, 0.6612], ["Hf", 0.1065, 0.9452, 0.8384], ["Hf", 0.6611, 0.3028, 0.7333], ["Si", 0.3343, 0.8129, 0.8398], ["O", 0.2464, 0.2263, 0.6682], ["Hf", 0.1011, 0.7216, 0.7347], ["Hf", 0.9075, 0.8914, 0.9162], ["O", 0.0877, 0.6331, 0.5002], ["Si", 0.6831, 0.7004, 0.5537], ["O", 0.2892, 0.7248, 0.6218], ["Hf", 0.7235, 0.643, 0.9019], ["O", 0.7788, 0.9783, 0.703], ["Hf", 0.9675, 0.528, 0.9061], ["Hf", 0.0018, 0.2217, 0.783], ["O", 0.8698, 0.5874, 0.7795], ["O", 0.9555, 0.6502, 0.8589], ["O", 0.2178, 0.0456, 0.867], ["O", 0.8668, 0.9901, 0.9645], ["O", 0.9889, 0.1942, 0.9401], ["O", 0.5124, 0.2923, 0.9373], ["Hf", 0.2382, 0.2501, 0.7318], ["O", 0.6006, 0.0828, 0.838], ["O", 0.627, 0.3267, 0.8381], ["Hf", 0.9706, 0.3792, 0.5885], ["O", 0.1245, 0.5188, 0.8214], ["O", 0.7984, 0.0426, 0.8957], ["O", 0.4478, 0.8579, 0.6177], ["O", 0.0011, 0.0239, 0.7974], ["O", 0.843, 0.1432, 0.631], ["O", 0.3074, 0.3962, 0.7286], ["Si", 0.8728, 0.4642, 0.7616], ["O", 0.732, 0.5885, 0.5714], ["O", 0.2452, 0.7581, 0.7083], ["O", 0.1146, 0.5496, 0.7323], ["O", 0.5655, 0.7395, 0.5737], ["O", 0.1462, 0.1719, 0.5007], ["Hf", 0.1931, 0.7467, 0.9284], ["O", 0.1057, 0.822, 0.8779], ["O", 0.8312, 0.3199, 0.9733], ["O", 0.4003, 0.4219, 0.6544], ["O", 0.7638, 0.2271, 0.6948], ["O", 0.9063, 0.4622, 0.7135], ["Hf", 0.3299, 0.8529, 0.6631], ["O", 0.4315, 0.5875, 0.5909], ["O", 0.7822, 0.0669, 0.5408], ["O", 0.3876, 0.2965, 0.5944], ["O", 0.2305, 0.6721, 0.7803], ["O", 0.6708, 0.768, 0.6704], ["O", 0.9278, 0.8983, 0.6183], ["O", 0.1225, 0.2919, 0.5878], ["O", 0.8066, 0.8202, 0.7594], ["O", 0.7392, 0.2494, 0.8965], ["Hf", 0.6197, 0.8512, 0.6228], ["O", 0.3126, 0.4269, 0.8264], ["Hf", 0.0832, 0.1469, 0.5538], ["Hf", 0.1155, 0.155, 0.902], ["O", 0.4014, 0.556, 0.7652], ["Si", 0.4824, 0.6149, 0.9144], ["Hf", 0.2374, 0.501, 0.7742], ["O", 0.5881, 0.3914, 0.6858], ["O", 0.0108, 0.0263, 0.8844], ["O", 0.0027, 0.0049, 0.5431], ["O", 0.8055, 0.3726, 0.5887], ["O", 0.8637, 0.2055, 0.8248], ["O", 0.4221, 0.8646, 0.7166], ["Hf", 0.9369, 0.2043, 0.6802], ["O", 0.4134, 0.6214, 0.6907], ["O", 0.5126, 0.3646, 0.7608], ["O", 0.0294, 0.8108, 0.9485], ["O", 0.1687, 0.672, 0.9838], ["O", 0.1207, 0.6088, 0.9027], ["Hf", 0.2433, 0.3418, 0.6227], ["O", 0.6332, 0.1725, 0.7658], ["O", 0.7921, 0.4961, 0.8727], ["O", 0.5725, 0.4018, 0.5904], ["Hf", 0.3252, 0.5733, 0.6394], ["O", 0.5495, 0.4929, 0.521], ["O", 0.3966, 0.8938, 0.8706], ["Hf", 0.4534, 0.4643, 0.7138], ["Hf", 0.3381, 0.0061, 0.9077], ["O", 0.0816, 0.2096, 0.8408], ["O", 0.8972, 0.8766, 0.8483], ["O", 0.4237, 0.7606, 0.808], ["Hf", 0.5263, 0.3012, 0.6355], ["O", 0.3159, 0.4229, 0.9639], ["Hf", 0.5709, 0.1976, 0.8817], ["Hf", 0.6625, 0.8507, 0.7223], ["O", 0.5744, 0.5367, 0.8178], ["O", 0.22, 0.0978, 0.9463], ["O", 0.8148, 0.4348, 0.4974], ["O", 0.6726, 0.6956, 0.5045], ["O", 0.0426, 0.097, 0.6584], ["Hf", 0.5794, 0.6891, 0.8154], ["O", 0.259, 0.4818, 0.5838], ["O", 0.5408, 0.1721, 0.6857], ["O", 0.0015, 0.3945, 0.8763], ["Hf", 0.1468, 0.3643, 0.8459], ["O", 0.83, 0.5698, 0.9437], ["Hf", 0.8476, 0.9357, 0.566], ["Hf", 0.9018, 0.9597, 0.7425], ["Hf", 0.3823, 0.7191, 0.7463], ["Hf", 0.3751, 0.3603, 0.9147], ["O", 0.5707, 0.9749, 0.7609], ["Hf", 0.0344, 0.5049, 0.6762], ["O", 0.8655, 0.8697, 0.5042], ["O", 0.1969, 0.4742, 0.66], ["O", 0.9888, 0.3445, 0.6524], ["O", 0.7646, 0.0112, 0.7927], ["O", 0.4463, 0.4993, 0.8934], ["O", 0.4398, 0.2788, 0.8608], ["O", 0.2076, 0.0883, 0.5878], ["O", 0.5897, 0.6053, 0.9479], ["Hf", 0.4267, 0.4397, 0.56], ["O", 0.7112, 0.981, 0.6119], ["O", 0.551, 0.6864, 0.8803], ["Hf", 0.7005, 0.4431, 0.5472], ["O", 0.166, 0.323, 0.7839], ["O", 0.0186, 0.8664, 0.7162], ["O", 0.5835, 0.9617, 0.6764], ["O", 0.946, 0.3777, 0.7897], ["O", 0.272, 0.6727, 0.5389], ["Si", 0.6395, 0.0603, 0.791], ["Hf", 0.7842, 0.3492, 0.8455], ["O", 0.2809, 0.8873, 0.9489], ["Hf", 0.1944, 0.0714, 0.6457], ["O", 0.7489, 0.8022, 0.5751], ["O", 0.2402, 0.8744, 0.8127], ["O", 0.2199, 0.2963, 0.8966], ["O", 0.6797, 0.1289, 0.9754], ["O", 0.3428, 0.1318, 0.7438], ["Hf", 0.1243, 0.5937, 0.5612], ["Hf", 0.817, 0.1611, 0.9415], ["O", 0.0757, 0.2363, 0.7242], ["O", 0.7536, 0.4006, 0.7699], ["O", 0.7907, 0.7798, 0.9198], ["O", 0.9154, 0.129, 0.7388], ["Hf", 0.8637, 0.0445, 0.8408], ["O", 0.074, 0.7297, 0.5878], ["O", 0.037, 0.4661, 0.9609], ["Hf", 0.0419, 0.8088, 0.6385], ["Hf", 0.7758, 0.1985, 0.575], ["Hf", 0.3994, 0.7489, 0.5699], ["O", 0.1765, 0.9041, 0.6465], ["O", 0.3457, 0.0182, 0.669], ["O", 0.9381, 0.2311, 0.5569]]}, "definitions": "The barrier for holes is the channel's valence edge less the insulator's, and that for electrons is the insulator's conduction edge less the channel's. By our own rule, the glass's valence edge passes over one filled level for every 20 anions, which in oxides usually puts it 0.2 to 0.7 eV under the highest, and with nitrogen can put it further. Its conduction edge passes over up to as many empty levels that are spread over fewer than ten atoms.", "run_times": ["r²SCAN and HSE06 on the channel's crystal in our DFT code (8 atoms): 52 s on 16 vCPUs (AMD EPYC).", "melt, quench and vibrations of the glass with PET-MAD, 6 runs (99 atoms): 1,576 to 2,757 s each on 4 vCPUs (AMD EPYC).", "r²SCAN relaxation of the glass in our DFT code, 6 runs (99 atoms): 158 to 299 s each on 16 vCPUs (AMD EPYC, Intel Xeon).", "levels of the glass in our DFT code, once with HSE06 and twice with dielectric-dependent PBE0, 6 runs (99 atoms): 419 to 753 s each on 16 vCPUs (AMD EPYC, Intel Xeon).", "melt and quench of the insulator on the channel with PET-MAD, 10 runs (250 atoms): 681 to 1,716 s each on 16 vCPUs (AMD EPYC, Intel Xeon).", "r²SCAN relaxation of the stack in our DFT code, 10 runs (250 atoms): 409 to 1,880 s each on 16 vCPUs (AMD EPYC, Intel Xeon)."]}